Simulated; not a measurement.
{"formula": "Sr2NbWN5", "space_group": "Cmc2_1", "property": "spin–orbit splittings at the band edges", "method": {"name": "r²SCAN with spin–orbit coupling", "program": "dft", "known_error": "In our tests on 11 semiconductors with no atom heavier than tellurium, r²SCAN's split-off energies were typically 5% under the measured ones (in Carrier and Wei, arXiv:cond-mat/0403409), while its gaps are usually too narrow, and its spin splittings have had only one test against measurement (Sakano et al., arXiv:1205.3005)."}, "notes": ["The bands, and so the gap, were made self-consistent with spin–orbit coupling, with no atom moved.", "Coordinates of k are in the reciprocal axes of the conventional cell.", "The remaining notes are on the crystal's structure and ground state.", "The gap in r²SCAN is typically 20 to 30% too narrow, by our tests."], "values": {"r²SCAN_gap_without_the_coupling_eV": 2.33, "r²SCAN_gap_with_the_coupling_eV": 2.32, "valence_top_at": "near k = (0.21, 0.96, 0)", "conduction_bottom_at": "near k = (0.23, 0.02, 0)", "valence_spin_splitting_meV": 7, "conduction_spin_splitting_meV": 17}, "structure": {"cell": {"a": 3.335, "b": 14.776, "c": 11.016}, "sites": [["Sr", "4a", 0, 0.1086, 0], ["Sr", "4a", 0, 0.1392, 0.3519], ["Nb", "4a", 0, 0.219, 0.6348], ["W", "4a", 0, 0.4452, 0.234], ["N", "4a", 0, 0.0349, 0.6513], ["N", "4a", 0, 0.2889, 0.0277], ["N", "4a", 0, 0.3236, 0.2775], ["N", "4a", 0, 0.3397, 0.6684], ["N", "4a", 0, 0.4977, 0.8769]], "relaxed_in": "r²SCAN", "starting_structure": "a calculated one from the Alexandria database"}, "ground_state": {"method": "r²SCAN", "program": "dft", "energy_above_hull_meV_per_atom": 21, "magnetic_order": "none"}, "notes_on_the_results": {"notes": ["Without the coupling, neither edge is a threefold level that lies clear of the other bands, so no split-off energy is given.", "Spins at the valence edge: the band's two branches lie 6.9 meV apart. The edge is a valley away from the k-points at which time reversal makes them meet, so it has no linear coefficient. Of such points the band comes nearest to the edge at the zone-boundary point k = (0.5, 0.5, 0), 220 meV lower, near which its branches part by 2αk, with α of 0.07 eV Å roughly along [1 0 0] and next to nothing across it.", "Spins at the conduction edge: the band's two branches lie 17 meV apart, with their spins along [0 1 0]. The edge is a valley away from the k-points at which time reversal makes them meet, so it has no linear coefficient. Of such points the band comes nearest to the edge at the zone-boundary point k = (0.5, 0.5, 0), 41 meV higher, near which its branches part by 2αk, with α of 0.92 eV Å roughly along [1 0 0] and next to nothing across it."]}, "run_times": {"this_property": ["r²SCAN+SOC single point with band energies (18 atoms, 40 k-points, with a search for the band edges over many further k-points): 68 s on 16 vCPUs (AMD EPYC)."]}}